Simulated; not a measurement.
{"formula": "TiSi", "space_group": "Cmcm", "property": "dilute substitutional solute", "of": {"solute": "Ru"}, "method": {"name": "r²SCAN supercell, relaxed in a fixed cell and corrected for its strain", "program": "dft", "known_error": "In pure non-magnetic metals, plain r²SCAN missed 22 measured heats of solution by 0.13 eV on average and up to 0.5, 32 changes of volume by 0.6 Å³ and up to 3.8, with transition metals' the worst, and 18 bindings with a vacancy by 0.07 eV and up to 0.2, and all three heats at saturation were 0.3 to 0.7 eV too high; no compound was checked."}, "notes": ["One atom of Ru took the place of one of Ti or Si in a supercell of 48 atoms that repeats every 9.4 Å, and the atoms were relaxed in the fixed cell. Each of two unlike sites was calculated."], "structure": {"cell": {"a": 3.509, "b": 9.358, "c": 3.593}, "sites": [["Ti", "4c", 0, 0.144, 0.25], ["Si", "4c", 0, 0.4171, 0.25]], "relaxed_in": "r²SCAN", "starting_structure": "a calculated one from the Alexandria database"}, "values": {"replaces": "Ti", "heat_of_solution_from_its_element_eV": -0.01, "chemical_potential_of_the_replaced_atom_for_that_heat_from_its_element_eV": -1.52, "heat_of_solution_at_saturation_eV": 1.37, "change_of_volume_Å3_per_solute_atom": -3.1}, "ground_state": {"method": "r²SCAN", "program": "dft", "energy_above_hull_meV_per_atom": 0, "magnetic_order": "none"}, "notes_on_the_results": {"notes": ["Its heat of solution on Ti is −0.01 eV, counted from hcp Ru (space group P6_3/mmc). That is for the growth of the host that favours the solute most, with a chemical potential, counted from the element at 0 K, of −1.52 eV for Ti, in equilibrium with solid TiSi₂ from the Materials Project. The heat would be 1.03 eV on Si, in the growth that favours each. So those differences needn't be site preferences. The Ru prefers the site of Ti to that of Si by 1.53 eV where the host is grown poorest in Ti, and the site of Ti to that of Si by 0.57 eV where it is poorest in Si. At saturation the heat on Ti is 1.37 eV, with chemical potentials, counted from the elements at 0 K, of −1.19 eV for Ru and −1.33 eV for Ti, in equilibrium with solid RuSi₂ from the Materials Project and solid TiRuSi from the Materials Project. The higher the heat at saturation, the less dissolves.", "With the Ru on Ti, relaxing moves the nearest atoms: 7 Si by 0.01 to 0.11 Å inwards. The Ru ends 0.09 Å off the site, and as nearest neighbours has 7 Si at 2.52 to 2.68 Å. By the cell's stress and the host's bulk modulus, each atom of Ru would shrink the crystal by 3.1 Å³, or 21% of a mean atom's volume. The Ru has next to no moment.", "On Si the Ru would change the volume by +5.9 Å³, and has 2 Si at 2.40 Å and 7 Ti at 2.44 to 2.83 Å.", "No site between the atoms was calculated. Each cell was relaxed again after the Ru had been pushed 0.3 Å off its place, so that no symmetry could hold it. That gained no more than 0.02 eV. A lower form may still have been missed. Zero-point motion and the entropy of vibrations are left out."]}, "run_times": {"this_property": ["Choice of a supercell: 2 s on 16 vCPUs (AMD EPYC).", "r²SCAN single point, 3 runs (4 atoms, 2,304 k-points): 9 to 10 s each on 4 vCPUs (AMD EPYC), summing to 28 s.", "r²SCAN single point, 4 runs (48 atoms): from 32 s to 51 s (both of those: 3×3×3 k-mesh, spin-polarised) on 16 vCPUs (AMD EPYC), summing to 3.0 min.", "r²SCAN relaxation in a fixed cell, 6 runs (48 atoms, 3×3×3 k-mesh): from 20 s (4 steps) to 55 s (6 steps) on 16 vCPUs (AMD EPYC), summing to 3.3 min.", "Together these used 1.7 vCPU-hours.", "Its runs, timed or not, include those on the perfect crystal, but not any shared ones behind its elements' energies and its competing phases."]}}